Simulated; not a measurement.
{"material": "amorphous Sb₂₁S₆₁Te₁₈", "nominal_atomic_percent": {"S": 61.0, "Sb": 21.0, "Te": 18.0}, "how_its_cells_were_made": "A learned potential (a NEP) cooled 6 melts of about 100 atoms (starting temperature 1200 K) at 0.7 K/ps, under 0.3 GPa, and another, PET-MAD, annealed them. VASP, in r²SCAN+rVV10 without spin, then relaxed each glass's atoms and volume at 0 K. The melts were cooled under a load, which was chosen to bring six trial glasses near their measured densities. So fast a quench leaves more disorder than a real glass has, and the composition may really crystallise or unmix.", "cell": "Number 2 of 6. One cell's values scatter about the glass's.", "atoms_in_the_cell": {"S": 62, "Sb": 22, "Te": 18}, "structure": {"method": "A learned potential's quench, last relaxed in r²SCAN+rVV10 by our DFT code.", "cubic_cell_side_angstrom": 14.369, "positions_angstrom": {"S": [[14.36, 5.17, 4.8], [13.66, 5.99, 1.39], [1.9, 3.43, 7.32], [1.66, 13.39, 8.14], [10.61, 12.09, 1.36], [6.18, 11.06, 4.1], [7.77, 10.39, 7.47], [1.23, 7.1, 11.94], [11.33, 6.25, 7.18], [11.64, 11.42, 10.34], [11.07, 6.72, 12.12], [11.39, 1.58, 4.8], [14.2, 10.89, 12.99], [9.34, 13.49, 8.36], [4.89, 3.55, 1.85], [9.21, 13.14, 12.5], [4.24, 2.22, 3.24], [2.99, 3.7, 13.28], [13.34, 2.17, 2.25], [5.48, 2.77, 10.67], [4.52, 6.23, 11.04], [13.94, 13.81, 11.22], [10.61, 6.5, 2.09], [0.77, 8.6, 4.5], [10.46, 3.49, 11.31], [13.7, 2.13, 13.26], [2.09, 8.9, 9.0], [4.4, 11.28, 8.04], [9.46, 6.06, 8.0], [12.64, 14.14, 7.93], [1.34, 6.1, 1.49], [5.66, 8.91, 13.25], [6.66, 5.12, 13.49], [3.4, 5.43, 4.39], [6.03, 0.24, 7.57], [7.13, 13.37, 0.64], [2.86, 11.93, 11.24], [7.41, 8.49, 1.8], [12.45, 8.12, 12.65], [4.78, 5.41, 7.95], [13.71, 4.13, 12.72], [2.98, 11.41, 0.42], [14.19, 12.83, 1.51], [13.91, 7.96, 11.17], [2.55, 8.58, 12.52], [10.64, 14.01, 2.06], [3.88, 8.61, 2.17], [6.44, 12.02, 10.36], [12.71, 9.51, 1.93], [13.88, 8.76, 6.17], [3.88, 0.33, 0.34], [8.09, 11.63, 3.59], [1.66, 0.7, 4.34], [2.53, 1.01, 11.15], [8.76, 8.2, 5.01], [0.3, 1.9, 0.69], [2.93, 11.68, 4.46], [7.82, 8.4, 10.51], [7.82, 0.92, 0.71], [8.74, 2.54, 11.95], [12.66, 5.36, 8.48], [11.02, 11.17, 5.46]], "Sb": [[0.25, 0.81, 9.15], [6.63, 4.94, 11.0], [11.29, 13.85, 9.99], [9.9, 9.39, 6.82], [4.02, 9.86, 10.22], [1.59, 4.25, 3.16], [9.29, 9.52, 2.98], [1.9, 9.29, 0.85], [1.91, 5.78, 6.31], [4.61, 6.59, 13.5], [7.41, 14.26, 9.61], [9.82, 0.9, 13.53], [8.45, 10.69, 9.82], [5.01, 2.39, 13.86], [3.13, 3.45, 10.83], [12.79, 7.4, 3.26], [12.71, 0.03, 3.42], [11.37, 4.58, 13.38], [1.19, 12.81, 13.82], [3.6, 13.67, 9.66], [5.68, 10.29, 1.73], [14.16, 11.47, 10.56]], "Te": [[3.24, 13.8, 5.37], [5.39, 13.39, 13.33], [13.15, 11.03, 6.61], [12.28, 3.0, 8.17], [9.58, 2.54, 3.34], [8.48, 3.94, 7.05], [0.17, 10.81, 2.97], [9.8, 5.25, 4.03], [7.26, 4.63, 2.83], [8.0, 8.61, 12.93], [11.27, 12.0, 13.38], [2.54, 10.19, 6.97], [6.15, 4.69, 5.76], [5.86, 0.37, 3.65], [4.36, 8.43, 5.68], [5.65, 7.68, 7.91], [7.62, 0.76, 5.75], [0.05, 2.24, 6.39]]}}, "density": {"method": "The volume that VASP's r²SCAN+rVV10 gave after the learned potential's quench.", "known_error": "It was about 4% under the measured density in 32 chalcogenide glasses and films.", "g_per_cm3": 3.9}, "thermal_conductivity": {"method": "Calculated by the harmonic theory of Allen and Feldman, in r²SCAN+rVV10 without spin, by our plane-wave PAW DFT code. That relaxed the cell's atoms again at its volume, to 0.003 eV/Å, and found its force constants by perturbation theory, at 300 eV and Γ. They were interpolated to 4×4×4 wavevectors, with the long-ranged forces of the Born charges. A mode's diffusivity sums its couplings to the others by the heat flux, and we gave that sum's delta function a Gaussian's standard deviation of 0.44 meV, which is four spacings of the lower half of the modes. The modes have Bose–Einstein statistics, and the structure is frozen at every temperature. Anharmonicity, the long free paths of sound waves, any electrons' heat and a film's interfaces are left out.", "known_error": "It usually reads low, and it failed its check on changes. For about 35 chalcogenide glasses and films at room temperature, it gave a median of about 0.75 of the measured value, and 0.6 to 1.15 for eight in ten. Most bulk selenides read about 0.7, as did Ge₂Sb₂Te₅, the best-measured film, while one laboratory's films and two Te-rich glasses mostly read high. It followed the changes among bulk Ge–Ga–Se glasses, but among like tellurides it did worse than assuming none. Other temperatures are unchecked, and many such glasses soften or crystallise below 600 K.", "at_300_k_w_per_m_k": 0.162, "along_x_y_and_z_at_300_k_w_per_m_k": [0.177, 0.164, 0.145], "by_temperature_w_per_m_k": {"100 K": 0.138, "150 K": 0.15, "200 K": 0.157, "250 K": 0.16, "300 K": 0.162, "400 K": 0.164, "500 K": 0.165, "600 K": 0.166}}, "run_times": ["r²SCAN+rVV10 relaxation, perturbation theory with a field and Allen–Feldman sums in our DFT code (102 atoms): 746 s on 16 vCPUs (AMD EPYC)."]}